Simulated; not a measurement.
{"formula": "BaYNiS3", "space_group": "Cmcm", "property": "relaxed structure and formation energy", "method": {"name": "r²SCAN", "program": "dft", "known_error": "On magnetic metals in our tests, it missed measured formation enthalpies by 0.08 eV per atom and volumes by 2% on average. Its competing phases and elements may have used any of our builds. Put on one zero, their energies agreed within 0.13 meV per atom in nine of ten, but about one magnetic run in fifty ended in another state."}, "notes": ["A learned potential took the relaxation's first steps, and DFT finished it. No distortion of lower symmetry was looked for, except any that an order of spins or orbitals brings, so the crystal may be unstable against one.", "The hull is built from a list of measured and predicted phases of these elements, in the same method. Most of those were relaxed by a learned potential and then loosely by DFT, which in a few left the potential's cell as it was.", "In our tests the cohesive energies of 22 transition metals missed by 0.4 eV per atom on average, and a compound carries its elements' errors in proportion.", "The states at the Fermi level are averaged over about 0.1 eV.", "A label such as S1 counts that element's sites, in the structure's order.", "Our list of phases has no other structure of this formula, so none was compared.", "Without a U, r²SCAN can turn an insulating sulfide or selenide with moments into a metal, as r²SCAN did GaV₄S₈ in our tests, though most such metals had no gap in HSE06 either.", "r²SCAN can give a metal moments that are too large, or that the real one lacks, and can choose the wrong order."], "caution": "Some of these results are doubtful; see the notes after them.", "structure": {"cell": {"a": 3.99, "b": 13.489, "c": 10.219}, "sites": [["Ba", "4c", 0, 0.2569, 0.25], ["Y", "4a", 0, 0, 0], ["Ni", "4c", 0, 0.5287, 0.25], ["S", "4c", 0, 0.9365, 0.25], ["S", "8f", 0, 0.3694, 0.5679]], "relaxed_in": "r²SCAN", "before_relaxation": {"source": "a calculated one from the Alexandria database", "space_group": "Cmcm", "cell": {"a": 3.972, "b": 13.611, "c": 10.251}, "sites": [["Ba", "4c", 0, 0.2564, 0.25], ["Y", "4a", 0, 0, 0], ["Ni", "4c", 0, 0.5269, 0.25], ["S", "4c", 0, 0.9361, 0.25], ["S", "8f", 0, 0.3695, 0.5693]]}}, "values": {"formation_energy_eV_per_atom": -1.91, "energy_above_hull_meV_per_atom": 36, "cohesive_energy_eV_per_atom": 5.19, "band_gap_eV": 0.0, "states_at_fermi_level_per_eV_per_atom": 0.21, "unenhanced_sommerfeld_coefficient_mJ_per_K2_per_mol_of_atoms": 0.51, "density_g_per_cm3": 4.6, "volume_Å3_per_atom": 22.91, "magnetic_order": "antiferromagnetic", "kind_of_order_is_decided_in_this_method": false, "net_moment_μB_per_formula_unit": 0.0, "dimensions_of_bonding": 3, "is_polar": false, "nearest_neighbours_Å": {"Ni–S": 2.31, "Y–S": 2.69, "Ba–S": 3.14}, "neighbours": {"Ba": "8 S (2 at 3.14, 4 at 3.22 and 2 at 3.58 Å)", "Y": "6 S (2 at 2.69 and 4 at 2.75 Å) [YS₆ octahedron]", "Ni": "4 S (2 at 2.31 and 2 at 2.35 Å) [NiS₄ tetrahedron, angles 107 to 116°]", "S1": "2 Ni at 2.35 Å (116° apart), 2 Y at 2.69 Å and 2 Ba at 3.14 Å", "S2": "1 Ni at 2.31 Å, 2 Y at 2.75 Å and 3 Ba (2 at 3.22 and 1 at 3.58 Å)"}, "shortest_distances_of_other_pairs_Å": {"Y–Ni": 3.26, "Ba–Ni": 3.67, "Ba–Ba": 3.99, "Y–Y": 3.99, "Ni–Ni": 3.99}, "lowest_mixture_of_other_formulas": [{"formula": "BaY2S4", "space_group": "Pnma", "share_of_atoms": 0.583, "formation_energy_eV_per_atom": -2.488, "structure_is_from": "the Materials Project"}, {"formula": "Ni3S2", "space_group": "R32", "share_of_atoms": 0.208, "formation_energy_eV_per_atom": -0.432, "structure_is_from": "the Materials Project"}, {"formula": "BaS", "space_group": "Fm-3m", "share_of_atoms": 0.167, "formation_energy_eV_per_atom": -2.428, "structure_is_from": "the Materials Project"}, {"formula": "Ni", "share_of_atoms": 0.042}], "energy_above_that_mixture_meV_per_atom": 36}, "notes_on_the_results": {"notes": ["Through its 8 S, Ba shares faces with 2 Ba, edges with 4 Ba, 6 Y and 3 Ni, and corners with 4 Y and 4 Ni. Through its 6 S, Y shares edges with 6 Ba, 2 Y and 4 Ni, and corners with 4 Ba and 2 Y (Y–S–Y 143°). Through its 4 S, Ni shares edges with 3 Ba and 4 Y, and corners with 4 Ba and 2 Ni (Ni–S–Ni 116°).", "The formation energy is relative to bcc Ba, hcp Y (ferromagnetic in r²SCAN, unlike the real metal; the moments lower that metal by about 40 meV per Y atom), ferromagnetic fcc Ni and orthorhombic S₈.", "The magnetic order is undecided, since the lowest states are too close to rank with confidence.", "In its magnetic order, a distortion strains the crystal by up to 0.7% and shifts atoms by up to 0.05 Å, which is averaged out in the structure that is given.", "It has no gap, as the valence and conduction bands overlap, by at least 0.69 eV."]}, "run_times": {"relaxation_and_ground_state": ["The learned potential PET-OMat, first guess at the structure, which DFT may not use (12 atoms): 7 s on 4 vCPUs (Intel Xeon).", "r²SCAN single point, 2 runs (12 atoms): 14 s (48 k-points, spin-polarised) and 17 s (160 k-points, light settings) on 4 vCPUs (AMD EPYC).", "r²SCAN single point, 15 runs (spin-polarised): from 8 s (12 atoms, 160 k-points, light settings) to 72 s (24 atoms, 160 k-points) on 16 vCPUs (AMD EPYC), summing to 6.4 min.", "r²SCAN relaxation, 3 runs (spin-polarised): from 17 s (12 atoms, 180 k-points, 5 steps) to 78 s (24 atoms, 96 k-points, 6 steps) on 16 vCPUs (AMD EPYC), summing to 2.6 min.", "r²SCAN single point with band energies, 2 runs (24 atoms, 160 k-points, spin-polarised): 63 s (bands at 12 k-points) and 2.1 min (bands at 125 k-points) on 16 vCPUs (AMD EPYC).", "Together these used 3.3 vCPU-hours."]}}